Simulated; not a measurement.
{"series": "Core levels of the products of the adsorption of the hydrogen halides on bare Co(0001)", "what_changes": "the halogen", "about": "These values are gathered from the members' own records, and the series may have further members that aren't given here. A pair of members is compared in the methods that have both. The methods disagree on it if two put it in opposite orders, each by more than any stated margin, and it's otherwise too close to tell if one is within that margin. Signs are counted likewise. A percentage is null where the mean size is within the margin. Agreement between methods doesn't show that they're right.", "quantities": [{"quantity": "shift of the named atom's line from the free molecule's, in eV", "methods_and_checks": ["Plane-wave PAW DFT in VASP 6.6.1, as the difference of total energies with and without a core hole, corrected on a surface for the hole's periodic images. Each functional takes the same structure, which r²SCAN+rVV10 in our DFT code relaxed, mostly from a learned potential's proposal. Each element's binding energies are tied to one measured line, so the functionals' agreement on their size shows little, and it's their changes between members that test them. The runs have a frozen core, and on our test molecules r²SCAN's 2p shifts of Al, Si, P and S were on average 6 to 7% larger than all-electron PySCF's, by up to 0.6 eV, and some metals' were off by as large a share or more. A small shift whose initial- and final-state parts nearly cancel can be off by a larger one. A member with unlike atoms of an element gives the sort that its note names. Unless the quantity names an element, that atom can be of another element from one member to the next, as the one that binds comes first. Outside metals each face has its own zero, its vacuum level, so a change of binding energy between faces includes that of their potentials, and spectra wouldn't show it as it stands. Members can differ in their site and coverage, and their own records have the known errors."], "members": [{"member": "HCl", "note": "2p3/2 of Cl, bonded to 3 Co of the surface; counted from free HCl's Cl bonded to H", "r²SCAN": -3.69, "RPBE": -3.87, "PBEsol": -3.54}, {"member": "HBr", "note": "3d5/2 of Br, bonded to 3 Co of the surface; counted from free HBr's Br bonded to H", "r²SCAN": -3.32, "RPBE": -3.46, "PBEsol": -3.17}, {"member": "HI", "note": "3d5/2 of I, bonded to 3 Co of the surface; counted from free HI's I bonded to H; its sort is unchecked against measurements", "r²SCAN": -2.96, "RPBE": -3.12, "PBEsol": -2.82}], "agreement": {"margin": 0.1, "all methods": {"on_each_member's_sign": {"agree": 3, "disagree": 0}, "on_each_pair's_order": {"agree": 3, "disagree": 0}}, "RPBE against r²SCAN": {"on_each_member's_sign": {"agree": 3, "disagree": 0}, "on_each_pair's_order": {"agree": 3, "disagree": 0}, "mean_difference": -0.16, "mean_absolute_difference_as_percent_of_the_mean_size": 4.8, "mean_absolute_difference_in_changes_between_members_as_percent_of_their_mean_size": 5.5}, "PBEsol against r²SCAN": {"on_each_member's_sign": {"agree": 3, "disagree": 0}, "on_each_pair's_order": {"agree": 3, "disagree": 0}, "mean_difference": 0.147, "mean_absolute_difference_as_percent_of_the_mean_size": 4.4, "mean_absolute_difference_in_changes_between_members_as_percent_of_their_mean_size": 1.4}}}, {"quantity": "shift from the substrate's own line, of a surface atom that the species has changed, in eV", "methods_and_checks": ["Plane-wave PAW DFT in VASP 6.6.1, as the difference of total energies with and without a core hole, corrected on a surface for the hole's periodic images. Each functional takes the same structure, which r²SCAN+rVV10 in our DFT code relaxed, mostly from a learned potential's proposal. Each element's binding energies are tied to one measured line, so the functionals' agreement on their size shows little, and it's their changes between members that test them. The runs have a frozen core, and on our test molecules r²SCAN's 2p shifts of Al, Si, P and S were on average 6 to 7% larger than all-electron PySCF's, by up to 0.6 eV, and some metals' were off by as large a share or more. A small shift whose initial- and final-state parts nearly cancel can be off by a larger one. A member with unlike atoms of an element gives the sort that its note names. Unless the quantity names an element, that atom can be of another element from one member to the next, as the one that binds comes first. Outside metals each face has its own zero, its vacuum level, so a change of binding energy between faces includes that of their potentials, and spectra wouldn't show it as it stands. Members can differ in their site and coverage, and their own records have the known errors."], "members": [{"member": "HCl", "note": "2p3/2 of surface Co bonded to 9 Co, and to Cl of the species; its own record has a doubt", "r²SCAN": -0.14, "RPBE": -0.19, "PBEsol": -0.2}, {"member": "HBr", "note": "2p3/2 of surface Co bonded to 9 Co, and to Br of the species; its own record has a doubt", "r²SCAN": -0.15, "RPBE": -0.2, "PBEsol": -0.21}, {"member": "HI", "note": "2p3/2 of surface Co bonded to 9 Co, and to I of the species; its own record has a doubt; its sort is unchecked against measurements", "r²SCAN": -0.15, "RPBE": -0.19, "PBEsol": -0.2}], "agreement": {"margin": 0.1, "all methods": {"on_each_member's_sign": {"agree": 3, "disagree": 0}, "on_each_pair's_order": {"agree": 0, "disagree": 0, "too_close_to_tell": 3}}, "RPBE against r²SCAN": {"on_each_member's_sign": {"agree": 3, "disagree": 0}, "on_each_pair's_order": {"agree": 0, "disagree": 0, "too_close_to_tell": 3}, "mean_difference": -0.0467, "mean_absolute_difference_as_percent_of_the_mean_size": 31.8, "mean_absolute_difference_in_changes_between_members_as_percent_of_their_mean_size": null}, "PBEsol against r²SCAN": {"on_each_member's_sign": {"agree": 3, "disagree": 0}, "on_each_pair's_order": {"agree": 0, "disagree": 0, "too_close_to_tell": 3}, "mean_difference": -0.0567, "mean_absolute_difference_as_percent_of_the_mean_size": 38.6, "mean_absolute_difference_in_changes_between_members_as_percent_of_their_mean_size": null}}}]}